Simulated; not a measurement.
{"formula": "K3Ce2MgS6", "space_group": "C2/m", "property": "magnetic ground state among collinear orders", "method": {"name": "r²SCAN+rVV10", "program": "dft", "known_error": "On compounds of Ce, Yb and the actinides in our tests, it told rightly whether a magnet has a net moment or is an antiferromagnet in 29 of 41, and gave moments to 30 of 43 that have no magnetic order. Its competing phases and elements may have used any of our builds. Put on one zero, their energies agreed within 0.13 meV per atom in nine of ten, but about one magnetic run in fifty ended in another state."}, "notes": ["The moments are spins alone, and a site's is that within a sphere whose radius is about 0.4 of its atom's shortest bond.", "r²SCAN leaves the 4f electron of trivalent Ce at the Fermi level, which can make an insulator a metal. A partly filled 4f shell has several states in r²SCAN, and a calculation can end in one that is up to 0.1 eV per atom above the lowest.", "r²SCAN+rVV10 can give a metal moments that are too large, or that the real one lacks, and can choose the wrong order.", "The moment on Ce is the spin alone, without the orbital moment, which opposes the spin and is usually larger."], "caution": "Some of these results are doubtful; see the notes after them.", "structure": {"cell": {"a": 7.027, "b": 12.158, "c": 7.614, "beta": 107.89}, "sites": [["K", "2a", 0, 0, 0], ["K", "4g", 0, 0.334, 0], ["Ce", "4h", 0, 0.1668, 0.5], ["Mg", "2d", 0, 0.5, 0.5], ["S", "4i", 0.242, 0, 0.7023], ["S", "8j", 0.2305, 0.3369, 0.7027]], "relaxed_in": "r²SCAN+rVV10", "starting_structure": "a calculated one from the Alexandria database"}, "values": {"magnetic_order": "antiferromagnetic", "kind_of_order_is_decided_in_this_method": false, "net_moment_μB_per_formula_unit": 0.0, "site_moments_μB": {"Ce": [0.56, -0.56]}, "list_of_orders": [{"order": "the ground state's order (spins opposed in 1/3 of the Ce–Ce pairs at 4.05 Å and half at 7.61 Å)", "energy_meV_per_magnetic_atom": -70}, {"order": "spins opposed in 2/3 of the Ce–Ce pairs at 4.05 Å and half at 7.61 Å", "energy_meV_per_magnetic_atom": -68}, {"order": "spins opposed in 2/3 of the Ce–Ce pairs at 4.05 Å and none at 7.61 Å", "energy_meV_per_magnetic_atom": -67}, {"order": "spins opposed in 2/3 of the Ce–Ce pairs at 4.05 Å and all at 7.61 Å", "energy_meV_per_magnetic_atom": -67}, {"order": "spins opposed in all of the Ce–Ce pairs at 4.05 Å and none at 7.61 Å", "energy_meV_per_magnetic_atom": -66}, {"order": "parallel spins", "energy_meV_per_magnetic_atom": 0}]}, "ground_state": {"method": "r²SCAN+rVV10", "program": "dft", "energy_above_hull_meV_per_atom": 13}, "notes_on_the_results": {"notes": ["By their coarse meshes of k-points, the list's energies can be several meV off.", "The magnetic order is undecided, since the states that were compared may fill their orbitals differently. The values are for the one that ends lowest. Spins are opposed in 1/3 of the Ce–Ce pairs at 4.05 Å. The spins form (1 1 −1) layers 1.8 to 3.5 Å apart, two up and two down.", "This is the lowest state found from 11 collinear starts. The list's distances and energies, per Ce, are from rougher runs with fewer k-points, on the structure relaxed from parallel spins. With the full k-points, and relaxed only where that promised a gain, this state lies 70 meV per Ce below parallel spins. Relaxing this order promised next to no gain, so its structure is the one to which the parallel start relaxed. The list leaves out further states, from −66 up.", "In our runs on such 4f spins, the parallel order and the best opposed one mostly lie within a few meV, so a difference this large probably comes from another filling of the 4f orbitals. So the order is in doubt.", "The ground state's Fermi level lies less than 0.1 eV above a gap of about 1.3 eV, with 2 electrons between them for every 24 atoms, and less than 0.1 eV below a gap of about 0.6 eV, with 2 holes between them for every 24 atoms."]}}